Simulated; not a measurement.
{"formula": "Cs2AgPdF6", "space_group": "Fm-3m", "property": "orbital make-up of the electronic states", "method": {"name": "r²SCAN, with Löwdin's projections of the states", "program": "our DFT code", "known_error": "In our tests on 61 crystals, our DFT code and VASP agreed within 0.05 eV on a centre and 1 point on a share nine times in ten, but another choice of orbitals often changes a share by 10 to 60% of itself, and typically moves a centre by 0.1 eV, or by 0.3 for an early metal's d and 0.7 for a metal's p."}, "notes": ["Our DFT code projects the states on free atoms' orbitals, made orthogonal by Löwdin's method, and our own script averages over energy, so counts and shares are approximate.", "A shell's centre is the mean energy of the middle 80% of its filled states, over all its element's atoms, and its marks are the means around their 10% and 90% points. Its count includes its share of the bonds, so a formally empty shell has one too.", "What a shell has below the lowest energy that is counted, as in the 2s bands of N, O and F, is left out, so its count can be short.", "Energies are from the Fermi level, and states are counted down to −12 eV, or −17 for Cs 5p. A shell may have gaps between its marks, so its centre is a mean and needn't be a level. Weight in a distant band can pull a mark far out, and the centre too.", "Densities of states are of both spins, and are converged to about 5%, except beside narrow peaks and in dips. Those at the Fermi level are averaged over about 0.1 eV, so beside a steep edge they take in its tail.", "The empty d shell of Cs isn't projected on, though those of Ca, Sr and Ba are. So the other atoms' figures take in part of that weight, and can read up to about a fifth higher than they would beside one of those three.", "The rest of the states lies in shells that aren't named, such as most elements' outer s, or in no orbital, as between the atoms. Most metals' empty p shells aren't projected on, so their neighbours' counts and shares take in part of that weight.", "These states are calculated without spin–orbit coupling, which would split Cs 5p.", "The remaining notes are on the crystal's structure and ground state.", "Without a U, r²SCAN can turn an insulating oxide or halide with moments into a metal.", "r²SCAN can give a metal moments that are too large, or that the real one lacks, and can choose the wrong order."], "caution": "The crystal's structure or ground state is in some doubt; see the notes after the results.", "values": {"filled_shells": {"Cs 5p": {"electrons_per_atom": 5.9, "centre_eV": -6.89, "lower_mark_eV": -7.3, "upper_mark_eV": -4.9}, "Ag 4d": {"electrons_per_atom": 9.7, "centre_eV": -2.28, "lower_mark_eV": -4.6, "upper_mark_eV": -1.4}, "Pd 4d": {"electrons_per_atom": 8.1, "centre_eV": -3.0, "lower_mark_eV": -6.2, "upper_mark_eV": -1.2}, "F 2p": {"electrons_per_atom": 5.7, "centre_eV": -4.16, "lower_mark_eV": -6.1, "upper_mark_eV": -2.3}}, "states_at_the_fermi_level_per_eV_per_atom": 0.15, "mean_states_per_eV_per_atom_in_ranges_from_the_fermi_level": {"−1.5 to 0 eV": 0.34, "−0.3 to 0 eV": 0.2, "0 to 0.3 eV": 0.17, "0 to 1.5 eV": 0.17}, "shares_at_the_fermi_level_percent": {"Pd 4d": 42, "F 2p": 40, "Ag 4d": 14, "the rest": 4}, "states_at_the_fermi_level_per_eV_per_atom_of_its_element": {"Ag 4d": 0.21, "Pd 4d": 0.64, "F 2p": 0.1}}, "structure": {"cell": {"a": 8.83}, "sites": [["Cs", "8c", 0.25, 0.25, 0.25], ["Ag", "4a", 0, 0, 0], ["Pd", "4b", 0.5, 0.5, 0.5], ["F", "24e", 0.2645, 0, 0]], "relaxed_in": "r²SCAN", "starting_structure": "a calculated one from the Alexandria database"}, "ground_state": {"method": "r²SCAN", "program": "our DFT code", "energy_above_hull_meV_per_atom": 0, "magnetic_order": "ferromagnetic"}, "notes_on_the_results": {"notes": ["Within 1.5 eV of the Fermi level the density of states, per eV and atom and averaged over about 0.1 eV, is highest (1.94) at the lower end of that range. Unaveraged, it is under 0.002, as in a gap or a very light band, from about −1.09 to −0.64 eV.", "The remaining notes are on the crystal's structure and ground state.", "The Pd ions lie on a symmetry axis and, by a rough count from the net moment, may have their d level partly filled. Uniform strains that split it led to no clearly lower state, but no run started from a Jahn–Teller distortion that alternates from ion to ion. So r²SCAN could have missed a gap that needs such a distortion, or an order of the orbitals or charges."]}, "run_times": {"this_property": ["Our DFT code, r²SCAN single point with density of states (10 atoms, 7×7×7 k-mesh, 13×13×13 k-mesh for the density of states, spin-polarised): 16 s on 16 vCPUs (Intel Xeon)."]}}